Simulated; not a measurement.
{"formula": "Co2FeSnO6", "space_group": "R3", "property": "lattice thermal conductivity", "of": {"temperature_K": 300}, "method": {"name": "the phonons' Boltzmann equation with three-phonon, four-phonon and isotope scattering but none by spins, and wave-like tunnelling between branches, on forces from r²SCAN+U", "program": "The DFT code, phono3py 4.13 and FourPhonon 1.3, with our own scripts for the force constants", "known_error": "In our test of r²SCAN near 300 K on 44 crystals that are bonded in three dimensions, it lay typically 13% above single crystals' measured values and 50% above polycrystals', and one in ten was off by a factor of 2. None of those was a metal or a magnet, or held hydrogen."}, "notes": ["The conductivity is a mean over directions, for the perfect lattice as it is at 0 K, whether or not that survives to this temperature.", "The force constants were fitted to the forces in 142 randomly displaced supercells, with Born charges found by perturbation theory with PBEsol+U, on the crystal as relaxed in that, with a U of 3.32 eV on Co and 3.5 eV on Fe.", "The forces are those of the ferrimagnetic state that was calculated, at 0 K. Heat that the spins carry is left out, and so is their scattering of phonons. That scattering would lower the lattice's part, above all where the spins are disordered. In our test at 300 K, MnF₂, MnO and MnTe, and NiO and Fe₂O₃ with a U, came out at 0.7 to 1.4 times their measured conductivities, but Cr₂O₃ at 3.4 times.", "The strongest bonds set the cubic forces' share, which says little of a loosely held atom.", "The carriers' medians are weighted by the heat that each mode carries, and that of the free path needn't be the product of the other two. These medians follow whichever modes still carry the heat, so more scattering can raise them.", "Branches are counted from the lowest at each wavevector.", "The phonons' mesh has 1,089 wavevectors, and a listed mode's share of the heat is that of all its equivalent wavevectors together. The modes nearest Γ also stand for the longer waves that the mesh misses, so their shares, and those of the lowest frequencies, depend on the mesh.", "Tunnelling between branches is in the conductivity, and is left out of the shares of the heat and of the medians.", "The crystal is taken as perfectly ordered, and any mixing of its elements on one kind of site, as in a solid solution, would usually lower the conductivity, and greatly if their masses differ widely.", "An element's sites are numbered in the order in which the structure lists them.", "The heat capacity and the diffusivity too are the vibrations' alone.", "Wavevectors q are in the reciprocal axes of the conventional cell.", "The values leave out spin–orbit coupling.", "The remaining notes are on the crystal's structure and ground state.", "In our tests on oxides, the gap in r²SCAN with a U missed measured ones by 0.5 eV on average, and was about as often too wide as too narrow.", "r²SCAN+U can choose the wrong magnetic order, or give one to a crystal that really has none."], "values": {"conductivity_W_per_m_K": 14, "conductivity_by_axis_W_per_m_K": {"a": 14, "b": 14, "c": 16}, "isotopically_pure_conductivity_W_per_m_K": 15, "conductivity_in_100_nm_grains_W_per_m_K": 7.3, "conductivity_by_axis_within_one_100_nm_grain_W_per_m_K": {"a": 7.0, "b": 7.0, "c": 7.9}, "frequency_below_which_heat_is_carried_in_100_nm_grains_cm-1": {"50%": 101, "90%": 219}, "percent_of_heat_by_the_lowest_three_branches_in_100_nm_grains": 78, "lattice_thermal_diffusivity_mm2_per_s": 4.8, "isochoric_heat_capacity_MJ_per_m3_K": 3.02, "heat_carriers": {"median_free_path_nm": 94, "median_speed_km_per_s": 3.7, "median_lifetime_ps": 22, "percent_of_heat_capacity_that_carries_half_the_heat": 0.54}, "frequency_below_which_heat_is_carried_cm-1": {"50%": 73, "90%": 160}, "percent_of_heat_by_frequency_cm-1": {"0 to 50": 30, "50 to 75": 23, "75 to 100": 16, "100 to 125": 15, "125 to 150": 5, "150 to 175": 2, "175 to 200": 2, "200 to 225": 2, "over 225": 5}, "percent_of_heat_by_branch": {"1": 27, "2": 31, "3": 31, "4": 2, "5": 2, "6": 2, "7 to 30": 6}, "modes_that_carry_the_most_heat": [{"branch": 3, "at": "q = (1/11, 0, 0)", "equivalent_wavevectors": 6, "frequency_cm-1": 50, "speed_km_per_s": 7.1, "lifetime_ps": 71, "percent_of_heat": 9.0}, {"branch": 3, "at": "q = (0, 0, 1/3)", "equivalent_wavevectors": 2, "frequency_cm-1": 55, "speed_km_per_s": 6.6, "lifetime_ps": 93, "percent_of_heat": 4.7}, {"branch": 1, "at": "q = (1/11, 0, 0)", "equivalent_wavevectors": 6, "frequency_cm-1": 25, "speed_km_per_s": 3.7, "lifetime_ps": 120, "percent_of_heat": 4.1}, {"branch": 2, "at": "q = (1/11, 0, 1/3)", "equivalent_wavevectors": 6, "frequency_cm-1": 40, "speed_km_per_s": 3.7, "lifetime_ps": 93, "percent_of_heat": 3.3}, {"branch": 1, "at": "q = (0, 1/11, 1/3)", "equivalent_wavevectors": 6, "frequency_cm-1": 40, "speed_km_per_s": 3.7, "lifetime_ps": 92, "percent_of_heat": 3.3}, {"branch": 3, "at": "q = (1/11, 0, 1/3)", "equivalent_wavevectors": 6, "frequency_cm-1": 74, "speed_km_per_s": 6.7, "lifetime_ps": 24, "percent_of_heat": 2.8}, {"branch": 2, "at": "q = (1/11, 0, 0)", "equivalent_wavevectors": 6, "frequency_cm-1": 27, "speed_km_per_s": 3.8, "lifetime_ps": 66, "percent_of_heat": 2.4}, {"branch": 2, "at": "q = (0, 1/11, 1/3)", "equivalent_wavevectors": 6, "frequency_cm-1": 41, "speed_km_per_s": 3.8, "lifetime_ps": 64, "percent_of_heat": 2.4}], "heat_capacity_weighted_anharmonic_linewidth_percent_of_frequency": 1.3, "cubic_forces_at_classical_thermal_displacements_percent_of_harmonic": 14, "four_phonon_percent_of_heat_carrying_phonons_scattering": 3, "tunnelling_percent_of_conductivity": 2}, "structure": {"cell": {"a": 5.094, "c": 13.772}, "sites": [["Co", "3a", 0, 0, 0], ["Co", "3a", 0, 0, 0.4843], ["Fe", "3a", 0, 0, 0.6951], ["Sn", "3a", 0, 0, 0.2019], ["O", "9b", 0.0125, 0.3677, 0.2622], ["O", "9b", 0.0435, 0.6731, 0.7565]], "relaxed_in": "r²SCAN+U (U = 2.3 eV on Co and 2.5 eV on Fe)", "starting_structure": "a calculated one from the Alexandria database"}, "ground_state": {"method": "r²SCAN+U", "program": "dft", "energy_above_hull_meV_per_atom": 84, "magnetic_order": "ferrimagnetic"}, "notes_on_the_results": {"notes": ["The conductivity would be 3% higher without four-phonon scattering, and unchanged in the relaxation-time approximation.", "Our own correction for the longest sound waves, which phono3py's mesh samples poorly, gives 15% of the conductivity.", "The grains' walls are taken to scatter every phonon. The conductivity in grains includes 0.22 W/(m K) of tunnelling, which was calculated again with the walls' scattering added to the modes' widths. The values by axis within one grain include tunnelling.", "By the fitted force constants, the lowest optical mode at Γ is 157 cm⁻¹, moving the atoms mostly along c, with 64% of its kinetic energy on Co (60% on Co2) and 25% on Sn; and the lowest mode of the waves that double the cell, at q = (0, 1/2, 1), is 118 cm⁻¹, with 42% of its kinetic energy on Sn, 25% on Co (17% on Co2), 17% on Fe and 16% on O. A mode can be low because its atoms are heavy, so these shares needn't show which atom is held most loosely.", "A separate calculation of its harmonic spectrum, by frozen waves, found no imaginary mode at its own wavevectors."]}, "run_times": {"this_property": ["Drawing of randomly displaced supercells: 1 s on 4 vCPUs (AMD EPYC).", "r²SCAN+U single point, 114 runs (spin-polarised): from 15 s (50 atoms, 6 k-points) to 69 s (50 atoms, 12 k-points) on 16 vCPUs (Intel Xeon), summing to 72 min.", "r²SCAN+U single point, 32 runs (spin-polarised): from 51 s (30 atoms, 9 k-points) to 2.1 min (40 atoms, 2×2×2 k-mesh) on 4 vCPUs (Intel Xeon), summing to 42 min.", "PBEsol+U single point, 5 runs (10 atoms, spin-polarised): from 8 s (4×4×4 k-mesh, light settings) to 38 s (432 k-points) on 4 vCPUs (Intel Xeon), summing to 90 s.", "PBEsol+U search for the lowest filling of the orbitals, 2 runs (10 atoms, 3×3×3 k-mesh, spin-polarised, light settings): 6 to 61 s each on 4 vCPUs (Intel Xeon).", "PBEsol+U relaxation (10 atoms, 98 k-points, spin-polarised, 8 steps): 38 s on 4 vCPUs (Intel Xeon).", "PBEsol+U single point with band energies (10 atoms, 432 k-points, bands at 92 k-points, spin-polarised): 32 s on 16 vCPUs (Intel Xeon).", "PBEsol+U single point with band energies, 2 runs (10 atoms, 432 k-points, spin-polarised): 39 s (bands at 15 k-points) and 44 s (bands at 52 k-points) on 4 vCPUs (Intel Xeon).", "PBEsol+U DFPT permittivity and Born charges with their ground state (10 atoms, 162 k-points, 648-point k-mesh for the field's response in a reduced basis, 1,944-point k-mesh for the sum of the electric susceptibility, spin-polarised): 4.9 min on 16 vCPUs (Intel Xeon).", "phono3py and FourPhonon, phonon Boltzmann transport with three-phonon scattering and randomly sampled four-phonon processes, after a fit of force constants to given forces (10 atoms, 1,089 three-phonon q-points): 6.2 min on 16 vCPUs (AMD EPYC).", "Together these used 25 vCPU-hours."]}}